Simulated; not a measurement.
{"formula": "TiTaCo", "space_group": "Fmmm", "property": "orbital make-up of the electronic states", "method": {"name": "r²SCAN, with Löwdin's projections of the states", "program": "our DFT code", "known_error": "In our tests on 61 crystals, our DFT code and VASP agreed within 0.05 eV on a centre and 1 point on a share nine times in ten, but another choice of orbitals often changes a share by 10 to 60% of itself, and typically moves a centre by 0.1 eV, or by 0.3 for an early metal's d and 0.7 for a metal's p."}, "notes": ["Our DFT code projects the states on free atoms' orbitals, made orthogonal by Löwdin's method, and our own script averages over energy, so counts and shares are approximate.", "A shell's centre is the mean energy of the middle 80% of its filled states, over all its element's atoms, and its marks are the means around their 10% and 90% points. Its count includes its share of the bonds, so a formally empty shell has one too.", "Energies are from the Fermi level, and states are counted down to −12 eV, or −17 for Ti 3d and Ta 5d. A shell may have gaps between its marks, so its centre is a mean and needn't be a level. Weight in a distant band can pull a mark far out, and the centre too.", "Densities of states are of both spins, and are converged to about 5%, except beside narrow peaks and in dips. Those at the Fermi level are averaged over about 0.1 eV, so beside a steep edge they take in its tail.", "The rest of the states lies in shells that aren't named, such as most elements' outer s, or in no orbital, as between the atoms. Most metals' empty p shells aren't projected on, so their neighbours' counts and shares take in part of that weight.", "These states are calculated without spin–orbit coupling, which would split Ta 5d.", "The remaining notes are on the crystal's structure and ground state.", "r²SCAN puts the magnetic metals Cr, Fe and Co too low in energy beside many of their compounds, so one that has been made can seem unstable, most of all where that element is among its competing phases."], "caution": "The crystal's structure or ground state is in some doubt; see the notes after the results.", "values": {"filled_shells": {"Ti 3d": {"electrons_per_atom": 2.9, "centre_eV": -1.61, "lower_mark_eV": -3.8, "upper_mark_eV": -0.2}, "Ta 5d": {"electrons_per_atom": 4.1, "centre_eV": -2.08, "lower_mark_eV": -4.0, "upper_mark_eV": -0.4}, "Co 3d": {"electrons_per_atom": 7.9, "centre_eV": -2.14, "lower_mark_eV": -3.5, "upper_mark_eV": -0.8}}, "states_at_the_fermi_level_per_eV_per_atom": 0.88, "mean_states_per_eV_per_atom_in_ranges_from_the_fermi_level": {"−1.5 to 0 eV": 1.3, "−0.3 to 0 eV": 1.22, "0 to 0.3 eV": 0.88, "0 to 1.5 eV": 1.0}, "shares_at_the_fermi_level_percent": {"Ti 3d": 37, "Ta 5d": 27, "Co 3d": 23, "the rest": 13}, "states_at_the_fermi_level_per_eV_per_atom_of_its_element": {"Ti 3d": 0.96, "Ta 5d": 0.71, "Co 3d": 0.62}}, "structure": {"cell": {"a": 5.038, "b": 8.389, "c": 8.493}, "sites": [["Ti", "8i", 0, 0, 0.1657], ["Ta", "8h", 0, 0.3366, 0], ["Co", "8f", 0.25, 0.25, 0.25]], "relaxed_in": "r²SCAN", "starting_structure": "a calculated one from the Alexandria database"}, "ground_state": {"method": "r²SCAN", "program": "our DFT code", "energy_above_hull_meV_per_atom": 109, "magnetic_order": "ferromagnetic", "kind_of_order_is_decided_in_this_method": false}, "notes_on_the_results": {"notes": ["Within 1.5 eV of the Fermi level the density of states, per eV and atom and averaged over about 0.1 eV, is highest (1.49) at −1.40 eV. Within 1.5 eV of the Fermi level it is lowest (0.77) at +0.75 eV.", "The remaining notes are on the crystal's structure and ground state.", "The magnetic order is undecided, since the lowest states are too close to rank with confidence. DFT often gives a metal weak moments that the real one lacks, so this one's may not be real."]}, "run_times": {"this_property": ["Our DFT code, r²SCAN single point with density of states (6 atoms, 9×9×9 k-mesh, 17×17×17 k-mesh for the density of states, spin-polarised): 45 s on 16 vCPUs (AMD EPYC)."]}}